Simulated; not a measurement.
{"formula": "CsTlGeTe3", "space_group": "P-1", "property": "electric field gradients and quadrupole couplings", "method": {"name": "r²SCAN+rVV10", "program": "dft", "known_error": "In our tests on 74 crystals, 83 quadrupole couplings of various elements lay typically 10% from the measured ones, and within 25% four times in five, though small ones can be far off."}, "notes": ["The gradients are for atoms at rest. Vzz is the tensor's principal value of largest size. A coupling is the size of eQVzz/h, for the isotope's tabulated quadrupole moment Q (Stone, IAEA, INDC(NDS)-0833, 2021). A site's number counts its element's sites in the structure's order.", "Spin–orbit coupling is left out, which can move the gradients at and beside Tl and Te. In our tests it moved some heavy elements' by next to nothing, and Bi's in Bi₂Se₃ by over half.", "We haven't compared a gradient at Tl with measurement, so the known error doesn't cover it.", "The remaining notes are on the crystal's structure and ground state.", "Without spin–orbit coupling, a narrow gap in r²SCAN+rVV10 of a compound of Sb, Te, Hg or Tl can be too wide as well as too narrow."], "caution": "Some of these results are doubtful; see the notes after them.", "values": {"sites": {"Cs": {"Vzz_1e21_V_per_m2": 4.5, "asymmetry": 0.28, "Vzz_axis": "at 66° to its shortest bond (to Te)", "isotope": "133Cs", "quadrupole_coupling_size_MHz": 0.373, "highest_NQR_line_MHz": 0.079}, "Tl": {"Vzz_1e21_V_per_m2": -9.38, "asymmetry": 0.76}, "Ge": {"Vzz_1e21_V_per_m2": 4.81, "asymmetry": 0.82, "isotope": "73Ge", "quadrupole_coupling_size_MHz": 22.8, "highest_NQR_line_MHz": 3.58}, "Te1": {"Vzz_1e21_V_per_m2": 52.3, "asymmetry": 0.08}, "Te2": {"Vzz_1e21_V_per_m2": -53.7, "asymmetry": 0.49}, "Te3": {"Vzz_1e21_V_per_m2": 58.5, "asymmetry": 0.35}}}, "structure": {"cell": {"a": 7.508, "b": 7.793, "c": 9.5, "alpha": 74.29, "beta": 68.76, "gamma": 65.11}, "sites": [["Cs", "2i", 0.2231, 0.4381, 0.1576], ["Tl", "2i", 0.3953, 0.8329, 0.3892], ["Ge", "2i", 0.1268, 0.9545, 0.8051], ["Te", "2i", 0.1548, 0.2081, 0.5735], ["Te", "2i", 0.256, 0.9799, 0.0228], ["Te", "2i", 0.3001, 0.618, 0.731]], "relaxed_in": "r²SCAN+rVV10", "starting_structure": "a calculated one from the Open Quantum Materials Database"}, "ground_state": {"method": "r²SCAN+rVV10", "program": "dft", "energy_above_hull_meV_per_atom": 16, "magnetic_order": "none"}, "notes_on_the_results": {"notes": ["Where the asymmetry is near 1, Vzz's sign and axis say little."]}, "run_times": {"this_property": ["r²SCAN+rVV10 single point with electric field gradients (12 atoms, 100 k-points): 19 s on 16 vCPUs (Intel Xeon)."]}}